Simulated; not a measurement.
{"formula": "CaVF4", "space_group": "C2/c", "property": "Bader charges", "method": {"name": "r²SCAN+U (U = 1 eV on V), with Bader's analysis of the density", "program": "our DFT code", "known_error": "In our tests on over 100 crystals, our DFT code's and VASP's mean charges of an element differed by 0.01 e in the median, and by about 0.3 e at most, in perchlorates, where our DFT code's match a calculation with all the electrons."}, "notes": ["A Bader charge is not an oxidation state: in a salt it's usually smaller, and in an alloy it also counts how the atoms share the space.", "Our own script averages the atoms' charges, and gives any maximum of the density on a bond between two like atoms of a non-metal or metalloid to those atoms.", "The remaining notes are on the crystal's structure and ground state.", "In our tests on five chlorides and bromides, the gap in r²SCAN with a U was up to 1.5 eV too narrow. We have tested no fluoride, whose gap may be several eV too narrow.", "r²SCAN+U can choose the wrong magnetic order, or give one to a crystal that really has none."], "caution": "The crystal's structure or ground state is in some doubt; see the notes after the results.", "structure": {"cell": {"a": 11.661, "b": 5.317, "c": 5.365, "beta": 113.18}, "sites": [["Ca", "4e", 0, 0.2459, 0.25], ["V", "4c", 0.25, 0.25, 0], ["F", "8f", 0.1093, 0.4477, 0.0289], ["F", "8f", 0.1443, 0.0331, 0.6425]], "relaxed_in": "r²SCAN+U (U = 1 eV on V)", "starting_structure": "a calculated one from the Alexandria database"}, "values": {"mean_charges_e": {"Ca": 1.69, "V": 1.63, "F": -0.83}, "mean_basin_volumes_Å3": {"Ca": 11.4, "V": 10.9, "F": 13.5}}, "ground_state": {"method": "r²SCAN+U", "program": "our DFT code", "energy_above_hull_meV_per_atom": 70, "magnetic_order": "ferromagnetic", "kind_of_order_is_decided_in_this_method": false}, "notes_on_the_results": {"notes": ["The remaining notes are on the crystal's structure and ground state.", "The magnetic order is undecided, since the lowest states are too close to rank with confidence.", "The gap depends on the order: in r²SCAN+U and on the same k-points, another state, with opposed spins and no net moment, has a gap that is 0.17 eV wider."]}, "run_times": {"this_property": ["Our DFT code, r²SCAN+U single point with Bader charges (12 atoms, 256 k-points, spin-polarised): 14 s on 16 vCPUs (AMD EPYC)."]}}